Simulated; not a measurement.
{"formula": "Ge5Si11", "space_group": "P1", "property": "point defect", "of": {"defect": "Ge vacancy", "site": ["Ge", "1a", 0.4946, 0.4347, 0.6924]}, "method": {"name": "HSE06 supercell at one k-point, with the atoms held where r²SCAN left them after a search in PBEsol, and corrected for its size", "program": "VASP 6.6.1, with our DFT code for the band gap and the permittivities, and pydefect 0.10.1 for the correction", "known_error": "This sort of defect wasn't checked systematically, but donors' levels deeper than 0.1 eV were 0.3 eV from measured ones on average, and anion vacancies' 0.5 eV."}, "caution": "Some of these results are doubtful; see the notes after them.", "values": {"host_band_gap_eV": 1.08, "stable_charges": [1, 0, -1], "further_charges_may_be_stable": true, "transition_levels": [{"charges": "+1/0", "above_valence_band_eV": 0.11, "below_conduction_band_eV": 0.97}, {"charges": "0/-1", "above_valence_band_eV": 0.71, "below_conduction_band_eV": 0.37}]}, "structure": {"cell": {"a": 6.746, "b": 10.303, "c": 10.304, "alpha": 81.78, "beta": 83.73, "gamma": 70.9}, "sites": [["Ge", "1a", 0, 0, 0], ["Ge", "1a", 0.0012, 0.2508, 0.2502], ["Ge", "1a", 0.0026, 0.8747, 0.3741], ["Ge", "1a", 0.3693, 0.6746, 0.7389], ["Ge", "1a", 0.3714, 0.4253, 0.4812], ["Ge", "1a", 0.3719, 0.0438, 0.6136], ["Ge", "1a", 0.4946, 0.4347, 0.6924], ["Ge", "1a", 0.5025, 0.1852, 0.4356], ["Ge", "1a", 0.8723, 0.7317, 0.5513], ["Ge", "1a", 0.8784, 0.3564, 0.674], ["Si", "1a", 0.0007, 0.6251, 0.1264], ["Si", "1a", 0.0001, 0.375, 0.8794], ["Si", "1a", 0.3711, 0.2931, 0.8656], ["Si", "1a", 0.3738, 0.547, 0.1103], ["Si", "1a", 0.3793, 0.17, 0.2312], ["Si", "1a", 0.3799, 0.7965, 0.3584], ["Si", "1a", 0.379, 0.9192, 0.9876], ["Si", "1a", 0.4967, 0.8105, 0.562], ["Si", "1a", 0.4994, 0.3132, 0.0637], ["Si", "1a", 0.4984, 0.0608, 0.8182], ["Si", "1a", 0.5018, 0.9369, 0.188], ["Si", "1a", 0.502, 0.5654, 0.3093], ["Si", "1a", 0.5016, 0.6868, 0.9424], ["Si", "1a", 0.8707, 0.2367, 0.0467], ["Si", "1a", 0.8692, 0.9836, 0.7971], ["Si", "1a", 0.8729, 0.8577, 0.1716], ["Si", "1a", 0.8732, 0.4874, 0.2966], ["Si", "1a", 0.874, 0.608, 0.9261], ["Si", "1a", 0.878, 0.1089, 0.4239], ["Si", "1a", 0.9922, 0.7503, 0.7564], ["Si", "1a", 0.9958, 0.4991, 0.4983], ["Si", "1a", 0.9956, 0.1209, 0.6269]], "relaxed_in": "r²SCAN", "starting_structure": "a calculated one from the Open Quantum Materials Database"}, "ground_state": {"method": "r²SCAN", "program": "our DFT code", "energy_above_hull_meV_per_atom": 7, "magnetic_order": "none"}, "notes_on_the_results": {"notes": ["Charges from +2 to −2 were calculated, in a supercell of 64 atoms whose images lie 10.3 Å apart. There, at one mean-value k-point, away from Γ, VASP relaxed 20 defect structures with PBEsol, and then, with r²SCAN, the best at each charge that the defect held. A relaxation stops, often at its first step in the second functional, once it is predicted to gain under 4 meV more in the first or 8 meV in the second, and that gain is counted. One that runs out of steps may have up to 50 meV left. The size correction (after Kumagai and Oba) uses a static permittivity of 12.6 to 12.7 by axis. Of three sites it is on the one that is lowest at a charge of 0, by 0.10 and 0.54 eV in PBEsol. Its other charges were started only there, and on another site its levels may differ. Of the ten sites that Ge has, only three were calculated.", "VASP then ran HSE06 on five of the defect's structures and on the perfect cell, with the atoms held. Those are the states that were stable in r²SCAN or might become so, and the hybrid hasn't tested any other charge. The valence-band top is the perfect cell's highest level, moved by r²SCAN's step from its k-point to the true top, and the gap of 1.1 eV is HSE06's by our DFT code.", "A charge of −2 isn't counted, since its last carriers may belong to the host, and stay near the defect only in so small a cell. But it may be a real state of the defect.", "As the Fermi level rises through the gap, the defect's charge seems to go from +1 to 0, then −1, then −2. (+1/0) lies 0.11 eV above the valence-band top and 0.97 eV below the conduction-band bottom. (0/−1) lies 0.71 eV above the valence-band top and 0.37 eV below the conduction-band bottom. (−1/−2) isn't settled, and came out 1.00 eV above the valence-band top and 0.08 eV below the conduction-band bottom.", "Counting from the valence-band top, the study from r²SCAN's energies, in the same gap, has (+1/0) at 0.17 eV; (0/−1) at 0.82 eV.", "At a charge of 0, its nearest Si (at first 2.39 Å away) moves about 0.2 Å inwards, and its 3 nearest Ge (at first 2.44 Å away) move about 0.35 Å inwards. At a charge of −1, with one unpaired electron and 51% of the atoms' spin on two Ge, its nearest Si (at first 2.39 Å away) moves about 0.3 Å inwards, and its 3 nearest Ge (at first 2.44 Å away) move about 0.4 Å inwards. At a charge of +1, with one unpaired electron and 49% of the atoms' spin on one Si and one Ge, its nearest Si (at first 2.39 Å away) moves about 0.05 Å inwards, and its 3 nearest Ge (at first 2.44 Å away) move about 0.25 Å inwards. At a charge of −2, its nearest Si (at first 2.39 Å away) moves about 0.3 Å inwards, and its 3 nearest Ge (at first 2.44 Å away) move about 0.45 Å inwards.", "That near the conduction-band bottom, and at so high a charge, (−1/−2) may not lie in the gap at all, given the error of the correction for the cell's size.", "The level (+1/0) lies so near the valence-band top that the charge +1 may not be stable.", "The remaining notes are on the crystal's structure and ground state.", "At its size, the gap in r²SCAN is typically 20 to 40% too narrow, by our tests, and can be under half the real one."]}, "run_times": {"this_property": ["Our DFT code, r²SCAN single point (32 atoms, 18 k-points): 14 s on 16 vCPUs (AMD EPYC).", "Our DFT code, HSE06 single point with band energies (32 atoms, 16 k-points, bands at 7 k-points): 7.6 min on 32 vCPUs (AMD EPYC).", "Our DFT code, r²SCAN single point with band energies (32 atoms, 32 k-points, bands at 4 k-points): 20 s on 16 vCPUs (AMD EPYC).", "Our DFT code, r²SCAN DFPT Γ-point phonons, permittivity and Born charges with their ground state (32 atoms, 40 k-points, 105-point k-mesh for the density and further k-points of its own for the field's response): 24 min on 16 vCPUs (AMD EPYC).", "pydefect, finite-size charge corrections, 22 runs: 2 to 4 s each on 4 vCPUs, summing to 58 s.", "Its runs, timed or not, include those on the perfect crystal, and the semilocal search for the defect's structures."]}}